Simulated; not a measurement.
{"formula": "C20H22AuF6N2O6Sb", "space_group": "P-1", "property": "orbital make-up of the electronic states", "method": {"name": "r²SCAN+rVV10, with Löwdin's projections of the states", "program": "our DFT code", "known_error": "In our tests on 61 crystals, our DFT code and VASP agreed within 0.05 eV on a centre and 1 point on a share nine times in ten, but another choice of orbitals often changes a share by 10 to 60% of itself, and typically moves a centre by 0.1 eV, or by 0.3 for an early metal's d and 0.7 for a metal's p."}, "notes": ["Our DFT code projects the states on free atoms' orbitals, made orthogonal by Löwdin's method, and our own script averages over energy, so counts and shares are approximate.", "A shell's centre is the mean energy of the middle 80% of its filled states, over all its element's atoms, and its marks are the means around their 10% and 90% points. Its count includes its share of the bonds, so a formally empty shell has one too.", "What a shell has below the lowest energy that is counted, as in the 2s bands of N, O and F, is left out, so its count can be short.", "Energies are from the valence-band top, and states are counted down to −12 eV, or −17 for Sb 5s. A shell may have gaps between its marks, so its centre is a mean and needn't be a level. Weight in a distant band can pull a mark far out, and the centre too.", "The shares of the highest filled and the lowest empty state are means over any states that are degenerate with them. Those within 0.3 eV can differ, since a flatter band nearby can outweigh that state.", "The rest of the states lies in shells that aren't named, such as most elements' outer s, or in no orbital, as between the atoms. Most metals' empty p shells aren't projected on, so their neighbours' counts and shares take in part of that weight.", "These states are calculated without spin–orbit coupling, which would split Au 5d and Sb 5p.", "The remaining notes are on the crystal's structure and ground state.", "In a crystal of molecules, the gap in r²SCAN+rVV10 was typically 35 to 45% narrower than by G₀W₀ in our tests."], "values": {"filled_shells": {"N 2p": {"electrons_per_atom": 3.7, "centre_eV": -5.33, "lower_mark_eV": -9.1, "upper_mark_eV": -1.8}, "H 1s": {"electrons_per_atom": 0.7, "centre_eV": -5.3, "lower_mark_eV": -9.0, "upper_mark_eV": -2.7}, "Au 5d": {"electrons_per_atom": 9.4, "centre_eV": -2.73, "lower_mark_eV": -6.1, "upper_mark_eV": -1.8}, "Sb 5s": {"electrons_per_atom": 0.6, "centre_eV": -9.74, "lower_mark_eV": -9.8, "upper_mark_eV": -9.7}, "Sb 5p": {"electrons_per_atom": 0.8, "centre_eV": -6.62, "lower_mark_eV": -6.8, "upper_mark_eV": -5.4}, "C 2p": {"electrons_per_atom": 2.6, "centre_eV": -5.32, "lower_mark_eV": -9.0, "upper_mark_eV": -1.4}, "O 2p": {"electrons_per_atom": 4.1, "centre_eV": -4.58, "lower_mark_eV": -7.9, "upper_mark_eV": -1.1}, "F 2p": {"electrons_per_atom": 5.6, "centre_eV": -4.52, "lower_mark_eV": -6.9, "upper_mark_eV": -3.5}}, "shares_within_0.3_eV_of_the_valence_band_top_percent": {"C 2p": 61, "O 2p": 24, "N 2p": 6, "Au 5d": 4, "H 1s": 3, "the rest": 2}, "shares_within_0.3_eV_of_the_conduction_band_bottom_percent": {"C 2p": 64, "N 2p": 15, "O 2p": 10, "H 1s": 2, "Sb 5s": 1, "F 2p": 1, "the rest": 7}, "shares_of_the_highest_filled_state_percent": {"C 2p": 56, "O 2p": 24, "N 2p": 9, "Au 5d": 6, "H 1s": 3, "the rest": 2}, "shares_of_the_lowest_empty_state_percent": {"C 2p": 65, "N 2p": 15, "O 2p": 10, "H 1s": 2, "the rest": 7}}, "structure": {"cell": {"a": 7.283, "b": 8.649, "c": 10.545, "alpha": 97.42, "beta": 108.35, "gamma": 103.72}, "sites": [["N", "2i", 0.1789, 0.898, 0.9429], ["H", "2i", 0.0367, 0.3308, 0.9428], ["H", "2i", 0.0705, 0.3585, 0.3146], ["H", "2i", 0.0835, 0.2801, 0.7882], ["H", "2i", 0.1375, 0.5585, 0.4185], ["H", "2i", 0.2083, 0.9405, 0.2465], ["H", "2i", 0.2787, 0.3117, 0.9512], ["H", "2i", 0.2709, 0.4174, 0.4771], ["H", "2i", 0.3007, 0.2156, 0.336], ["H", "2i", 0.3819, 0.8241, 0.2967], ["H", "2i", 0.4131, 0.0108, 0.4066], ["H", "2i", 0.4183, 0.3596, 0.7833], ["Au", "1a", 0, 0, 0], ["Sb", "1b", 0, 0, 0.5], ["C", "2i", 0.1492, 0.3493, 0.8942], ["C", "2i", 0.1944, 0.46, 0.3878], ["C", "2i", 0.2676, 0.8314, 0.8931], ["C", "2i", 0.3385, 0.5771, 0.8391], ["C", "2i", 0.3697, 0.7445, 0.8351], ["C", "2i", 0.3652, 0.9458, 0.3006], ["C", "2i", 0.3988, 0.2708, 0.2856], ["C", "2i", 0.4278, 0.4343, 0.2762], ["C", "2i", 0.4393, 0.4876, 0.7837], ["C", "2i", 0.4972, 0.8183, 0.769], ["O", "2i", 0.2072, 0.5205, 0.8993], ["O", "2i", 0.3336, 0.5295, 0.3252], ["O", "2i", 0.493, 0.0266, 0.2351], ["F", "2i", 0.0466, 0.9838, 0.6841], ["F", "2i", 0.1117, 0.8266, 0.4729], ["F", "2i", 0.259, 0.1535, 0.5531]], "relaxed_in": "r²SCAN+rVV10", "starting_structure": "a measured one from the Crystallography Open Database"}, "ground_state": {"method": "r²SCAN+rVV10", "program": "our DFT code", "energy_above_hull_meV_per_atom": 284, "magnetic_order": "none"}, "notes_on_the_results": {"notes": ["The remaining notes are on the crystal's structure and ground state.", "Its volume ends 5% smaller than in the measured structure from which it began. The calculation leaves out thermal and zero-point expansion."]}, "run_times": {"this_property": ["Our DFT code, r²SCAN+rVV10 single point with density of states (58 atoms, 36 k-points, 378-point k-mesh for the density of states): 4.5 min on 16 vCPUs (Intel Xeon)."]}}